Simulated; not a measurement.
{"formula": "Li3Fe4CrO8", "space_group": "C2/m", "property": "relaxed structure and formation energy", "method": {"name": "r²SCAN+U (U = 2.5 eV on Fe and 1 eV on Cr)", "program": "dft", "known_error": "On oxides and halides with a U in our tests, it missed measured formation enthalpies by 0.03 eV per atom and volumes by 1% on average. Its competing phases and elements may have used any of our builds. Put on one zero, their energies agreed within 0.13 meV per atom in nine of ten, but about one magnetic run in fifty ended in another state."}, "notes": ["A learned potential took the relaxation's first steps, and DFT finished it. No distortion of lower symmetry was looked for, except any that an order of spins or orbitals brings, so the crystal may be unstable against one.", "The hull is built from a list of measured and predicted phases of these elements, in the same method. Most of those were relaxed by a learned potential and then loosely by DFT, which in a few left the potential's cell as it was.", "The energies of the metals with a U, and of O₂, F₂ and Cl₂, each have a shift that is fitted to measured formation enthalpies.", "A label such as Li1 counts that element's sites, in the structure's order.", "The formation energy is relative to bcc Li, Fe's fitted energy, Cr's fitted energy and O₂'s fitted energy.", "Our list of phases has no other structure of this formula, so none was compared.", "In our tests on oxides, the gap in r²SCAN with a U missed measured ones by 0.5 eV on average, and was about as often too wide as too narrow.", "r²SCAN+U can choose the wrong magnetic order, or give one to a crystal that really has none."], "caution": "Some of these results are doubtful; see the notes after them.", "values": {"formation_energy_eV_per_atom": -1.911, "energy_above_hull_meV_per_atom": 27, "band_gap_eV": 0.48, "gap_is_direct": true, "least_direct_gap_eV": 0.48, "density_g_per_cm3": 4.7, "volume_Å3_per_atom": 9.37, "magnetic_order": "ferrimagnetic", "kind_of_order_is_decided_in_this_method": true, "net_moment_μB_per_formula_unit": 7.0, "dimensions_of_bonding": 3, "is_polar": false, "nearest_neighbours_Å": {"Cr–O": 2.02, "Fe–O": 2.04, "Li–O": 2.14}, "neighbours": {"Li1": "6 O (2 at 2.17 and 4 at 2.21 Å) [LiO₆ octahedron, angles 87 to 93°]", "Li2": "6 O (2 at 2.14 and 4 at 2.19 Å) [LiO₆ octahedron, angles 85 to 95°]", "Fe1 and Fe2": "6 O at 2.04 to 2.15 Å [FeO₆ octahedron, angles 84 to 96°]", "Fe3": "6 O at 2.05 Å [FeO₆ octahedron, angles 86 to 94°]", "Cr": "6 O at 2.02 Å [CrO₆ octahedron]", "O1": "4 Fe (1 at 2.04, 2 at 2.05 and 1 at 2.15 Å) and 2 Li at 2.19 Å", "O2": "1 Cr at 2.02 Å, 2 Fe at 2.05 Å and 3 Li (1 at 2.17 and 2 at 2.19 Å)", "O3": "1 Cr at 2.02 Å, 3 Fe (1 at 2.05, 1 at 2.09 and 1 at 2.15 Å) and 2 Li at 2.14 and 2.21 Å"}, "shortest_distances_of_other_pairs_Å": {"Li–Li": 2.96, "Li–Fe": 2.96, "Fe–Fe": 2.96, "Fe–Cr": 2.96, "Li–Cr": 2.99}, "lowest_mixture_of_other_formulas": [{"formula": "LiFeO2", "space_group": "I4_1/amd", "share_of_atoms": 0.5, "formation_energy_eV_per_atom": -1.949, "structure_is_from": "the Materials Project"}, {"formula": "LiCrO2", "space_group": "R-3m", "share_of_atoms": 0.25, "formation_energy_eV_per_atom": -2.41, "structure_is_from": "the Materials Project"}, {"formula": "Fe3O4", "space_group": "Imma", "share_of_atoms": 0.219, "formation_energy_eV_per_atom": -1.65, "structure_is_from": "the Materials Project"}, {"formula": "Fe", "share_of_atoms": 0.031}], "energy_above_that_mixture_meV_per_atom": 27}, "structure": {"cell": {"a": 10.256, "b": 5.944, "c": 6.027, "beta": 125.34}, "sites": [["Li", "2a", 0, 0, 0], ["Li", "4e", 0.25, 0.25, 0], ["Fe", "2b", 0, 0.5, 0], ["Fe", "2c", 0, 0, 0.5], ["Fe", "4f", 0.25, 0.25, 0.5], ["Cr", "2d", 0, 0.5, 0.5], ["O", "4i", 0.2564, 0, 0.7393], ["O", "4i", 0.2591, 0, 0.2747], ["O", "8j", 0.0053, 0.2573, 0.2701]], "relaxed_in": "r²SCAN+U (U = 2.5 eV on Fe and 1 eV on Cr)", "before_relaxation": {"source": "a calculated one from the Alexandria database", "space_group": "C2/m", "cell": {"a": 10.411, "b": 6.042, "c": 6.099, "beta": 125.26}, "sites": [["Li", "2a", 0, 0, 0], ["Li", "4e", 0.25, 0.25, 0], ["Fe", "2b", 0, 0.5, 0], ["Fe", "2c", 0, 0, 0.5], ["Fe", "4f", 0.25, 0.25, 0.5], ["Cr", "2d", 0, 0.5, 0.5], ["O", "4i", 0.2552, 0, 0.7371], ["O", "4i", 0.2578, 0, 0.2738], ["O", "8j", 0.0084, 0.2593, 0.2731]]}}, "notes_on_the_results": {"notes": ["Through its 6 O, Li1 shares edges with 4 Li and 8 Fe, and corners with 6 Cr. Through its 6 O, Li2 shares edges with 4 Li, 6 Fe and 2 Cr, and corners with 6 Fe. Through their 6 O, Fe1 and Fe2 each share edges with 6 Li, 4 Fe and 2 Cr, and corners with 6 Fe (Fe–O–Fe 174°). Through its 6 O, Fe3 shares edges with 4 Li, 6 Fe and 2 Cr, and corners with 6 Li. Through its 6 O, Cr shares edges with 4 Li and 8 Fe, and corners with 6 Li.", "The lowest calculated mixture of competing phases rests on the fitted energy of Fe, with which that metal's compounds are usually off by 0.1 eV for each of its atoms, and seldom by over 0.3. Alloys and other metal-rich compounds of Fe are left out in r²SCAN+U, and one of them might lower the mixture.", "Occupations of the d shells' natural orbitals, out of 1 for each spin, with U = 1 eV on Cr and 2.5 eV on Fe: Fe1, majority 1.00 × 2, 0.99 × 3 and minority 0.97, 0.15, 0.10, 0.04 × 2; Fe2, majority 1.00 × 3, 0.99 × 2 and minority 0.88, 0.15, 0.13, 0.05, 0.04; Fe3, majority 1.00 × 3, 0.99 × 2 and minority 0.28, 0.26, 0.14, 0.09, 0.08; Cr, majority 0.98 × 3, 0.32, 0.31 and minority 0.24 × 2, 0.10 × 3.", "The electrons with a U may settle in several states, and this is the lowest that a search found in this cell.", "The band gap is direct, at the zone-boundary point k = (1, 0, 0). Both edges of the gap belong to the minority spin. Here k is in the reciprocal axes of the conventional cell."]}, "run_times": {"relaxation_and_ground_state": ["The learned potential PET-OMat, first guess at the structure, which DFT may not use (16 atoms): 10 s on 4 vCPUs (Intel Xeon).", "r²SCAN+U single point, 16 runs (16 atoms): from 13 s (72 k-points, light settings) to 53 s (4×4×4 k-mesh, spin-polarised) on 4 vCPUs (Intel Xeon), summing to 6.8 min.", "r²SCAN+U single point, 23 runs (spin-polarised): from 11 s (16 atoms, 72 k-points, light settings) to 47 s (32 atoms, 42 k-points, light settings) on 16 vCPUs (Intel Xeon), summing to 10 min.", "r²SCAN+U search for the lowest filling of the orbitals, 2 runs (16 atoms, 16 k-points, spin-polarised, light settings): 24 s to 6.8 min each on 4 vCPUs (Intel Xeon).", "r²SCAN+U relaxation, 3 runs (16 atoms, 5×5×5 k-mesh, spin-polarised): from 28 s (7 steps) to 77 s (11 steps) on 16 vCPUs (Intel Xeon), summing to 2.4 min.", "r²SCAN+U single point (16 atoms, 7×7×7 k-mesh, spin-polarised): 6.9 min on 16 vCPUs (Intel Xeon).", "r²SCAN+U single point with band energies, 3 runs (16 atoms, 288 k-points, spin-polarised): from 18 s (bands at 30 k-points) to 39 s (bands at 240 k-points) on 16 vCPUs (Intel Xeon), summing to 81 s.", "Together these used 6.6 vCPU-hours."]}}